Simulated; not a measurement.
{"formula": "SrAg2Al10", "space_group": "Fmmm", "property": "orbital make-up of the electronic states", "method": {"name": "r²SCAN, with Löwdin's projections of the states", "program": "our DFT code", "known_error": "In our tests on 61 crystals, our DFT code and VASP agreed within 0.05 eV on a centre and 1 point on a share nine times in ten, but another choice of orbitals often changes a share by 10 to 60% of itself, and typically moves a centre by 0.1 eV, or by 0.3 for an early metal's d and 0.7 for a metal's p."}, "notes": ["Our DFT code projects the states on free atoms' orbitals, made orthogonal by Löwdin's method, and our own script averages over energy, so counts and shares are approximate.", "A shell's centre is the mean energy of the middle 80% of its filled states, over all its element's atoms, and its marks are the means around their 10% and 90% points. Its count includes its share of the bonds, so a formally empty shell has one too.", "Energies are from the Fermi level, and states are counted down to −12 eV, or −17 for Al 3p. A shell may have gaps between its marks, so its centre is a mean and needn't be a level. Weight in a distant band can pull a mark far out, and the centre too.", "Densities of states are of both spins, and are converged to about 5%, except beside narrow peaks and in dips. Those at the Fermi level are averaged over about 0.1 eV, so beside a steep edge they take in its tail.", "The rest of the states lies in shells that aren't named, such as most elements' outer s, or in no orbital, as between the atoms. Most metals' empty p shells aren't projected on, so their neighbours' counts and shares take in part of that weight.", "The empty d shell of Sr is projected on for the shares, and not for the counts.", "The d shell of Sr is wide enough to take in part of the neighbours' states, so its weight at the Fermi level can be too high."], "values": {"filled_shells": {"Ag 4d": {"electrons_per_atom": 9.7, "centre_eV": -6.24, "lower_mark_eV": -7.4, "upper_mark_eV": -4.8}, "Al 3p": {"electrons_per_atom": 2.2, "centre_eV": -4.07, "lower_mark_eV": -8.3, "upper_mark_eV": -0.9}}, "states_at_the_fermi_level_per_eV_per_atom": 0.34, "mean_states_per_eV_per_atom_in_ranges_from_the_fermi_level": {"−1.5 to 0 eV": 0.31, "−0.3 to 0 eV": 0.35, "0 to 0.3 eV": 0.35, "0 to 1.5 eV": 0.41}, "shares_at_the_fermi_level_percent": {"Al 3p": 55, "Sr 4d": 6, "Ag 4d": 3, "the rest": 36}, "states_at_the_fermi_level_per_eV_per_atom_of_its_element": {"Sr 4d": 0.29, "Ag 4d": 0.06, "Al 3p": 0.25}}, "structure": {"cell": {"a": 5.392, "b": 12.957, "c": 13.516}, "sites": [["Sr", "4a", 0, 0, 0], ["Ag", "8d", 0.25, 0, 0.25], ["Al", "8e", 0.25, 0.25, 0], ["Al", "16m", 0, 0.1131, 0.3858], ["Al", "16m", 0, 0.1803, 0.177]], "relaxed_in": "r²SCAN", "starting_structure": "a calculated one from the Alexandria database"}, "ground_state": {"method": "r²SCAN", "program": "our DFT code", "energy_above_hull_meV_per_atom": 63, "magnetic_order": "none"}, "notes_on_the_results": {"notes": ["Within 1.5 eV of the Fermi level the density of states, per eV and atom and averaged over about 0.1 eV, is highest (0.46) at +1.35 eV. Within 1.5 eV of the Fermi level it is lowest (0.25) at −1.10 eV."]}, "run_times": {"this_property": ["Our DFT code, r²SCAN single point with density of states, 2 runs (13 atoms, 8×8×8 k-mesh, 14×14×14 k-mesh for the density of states): 31 to 41 s each on 16 vCPUs (AMD EPYC).", "Of these, the runs added for the analysis of the shells (methods run: r²SCAN) used 11 vCPU-minutes.", "Of these, the runs added for the analysis of the Fermi level (methods run: r²SCAN) used 8.3 vCPU-minutes.", "A calculation may also rest on runs that weren't added for it."]}}